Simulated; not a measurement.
{"formula": "Fe13Si2", "space_group": "P-1", "property": "plasma frequency and Fermi velocity", "method": {"name": "r²SCAN", "program": "The DFT code and BoltzTraP2 26.3.1", "known_error": "In our tests on 28 metals, its plasma frequencies missed the measured ones by 13% in the median and were mostly too high, most of all in the magnets Fe and FeSn, at 1.7 and 2.6 times the measured."}, "notes": ["BoltzTraP2 interpolated the bands from 5055 irreducible k-points. The sums over the Fermi surface are at 300 K, without spin–orbit coupling. The plasma frequency is Drude's, unscreened. All electrons are taken to have one mean free path λ, which isn't calculated. Correlations that make electrons heavier are left out.", "These are the figures of the magnetic order that is given, and can change much with that order.", "The remaining notes are on the crystal's structure and ground state.", "r²SCAN puts the magnetic metals Cr, Fe and Co too low in energy beside many of their compounds, so one that has been made can seem unstable, most of all where that element is among its competing phases.", "r²SCAN can give a metal moments that are too large, or that the real one lacks, and can choose the wrong order."], "values": {"plasma_frequency_eV": 4.28, "rms_fermi_velocity_1e5_m_per_s": 4.2, "resistivity_times_mean_free_path_1e-16_ohm_m2": 13.4, "lowest_plasma_frequency_eV": 4.15, "highest_plasma_frequency_eV": 4.38, "resistivity_times_mean_free_path_along_best_axis_1e-16_ohm_m2": 12.8, "resistivity_times_mean_free_path_along_worst_axis_1e-16_ohm_m2": 14.0, "spin_polarisation_of_current_percent": 67}, "structure": {"cell": {"a": 4.688, "b": 6.233, "c": 6.955, "alpha": 111.25, "beta": 104.33, "gamma": 102.17}, "sites": [["Fe", "1a", 0, 0, 0], ["Fe", "2i", 0.0657, 0.4617, 0.333], ["Fe", "2i", 0.1209, 0.9352, 0.6661], ["Fe", "2i", 0.2023, 0.3986, 0.0021], ["Fe", "2i", 0.2675, 0.8597, 0.3366], ["Fe", "2i", 0.335, 0.3404, 0.6668], ["Fe", "2i", 0.4011, 0.8033, 0.0059], ["Si", "2i", 0.4708, 0.2501, 0.3273]], "relaxed_in": "r²SCAN", "starting_structure": "a calculated one from the Alexandria database"}, "ground_state": {"method": "r²SCAN", "program": "dft", "energy_above_hull_meV_per_atom": 9, "magnetic_order": "ferromagnetic"}, "notes_on_the_results": {"notes": ["The plasma frequency is 4.38 eV at 22° from the normal to the bc plane, 4.31 at 4° from [1−11] and 4.15 at 11° from [011], with a root mean square of 4.28.", "The resistivity times λ is 12.8 × 10⁻¹⁶ Ω m² at 10° from a, 13.5 at 11° from c and 14.0 at 9° from the normal to the ac plane, with a harmonic mean of 13.4.", "The mean plasma frequency is 3.91 eV for the majority spin and 1.75 eV for the minority spin, which add in squares. In these sums the two spins have 0.18 and 0.28 states per eV and atom, with root-mean-square velocities of 6.14 and 2.19 × 10⁵ m/s. With one relaxation time, the current's spin polarisation is 67%, in favour of the majority spin.", "The remaining notes are on the crystal's structure and ground state.", "The crystal lies 9 meV per atom above another structure of this formula, one built by analogy with a form of Fe₁₃Co₂, in space group C2/m."]}, "run_times": {"this_property": ["r²SCAN single point with band energies, 34 runs (15 atoms, 539 k-points, spin-polarised): from 65 s (bands at 160 k-points) to 1.8 min (bands at 281 k-points) on 16 vCPUs (AMD EPYC), summing to 47 min.", "BoltzTraP2, band interpolation and Boltzmann transport, 3 runs (15 atoms): from 7 s (15 bands, 246 irreducible k-points) to 20 s (16 bands, 1,691 irreducible k-points) on 4 vCPUs (AMD EPYC), summing to 37 s.", "BoltzTraP2, band interpolation and Boltzmann transport (15 atoms, 16 bands, 5,055 irreducible k-points): 71 s on 32 vCPUs (Intel Xeon).", "Together these used 13 vCPU-hours."]}}